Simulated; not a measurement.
{"formula": "Y4C3", "space_group": "I-43d", "property": "refractive index and optical absorption", "method": {"name": "r²SCAN by independent particles, moved to HSE06's gap, without excitons, local fields, phonons or spin–orbit coupling", "program": "dft", "known_error": "In our tests on 54 crystals with direct gaps over 1.2 eV, it missed the refractive index measured below the gap by 3% on average, while Abbe numbers were about a quarter too high, and absorption near the edge was often only half the measured."}, "notes": ["The onsets share the error of HSE06's gap. In our tests on 150 semiconductors to which it gave 1 to 4 eV, HSE06 missed the measured gap by 0.3 eV on average, and was up to about 1 eV too narrow in ionic ones.", "The remaining notes are on the crystal's structure and ground state.", "In an intermetallic compound, boride, carbide or silicide of a transition metal, the gap in r²SCAN can be too wide as well as too narrow."], "caution": "Some of these results are doubtful; see the notes after them.", "structure": {"cell": {"a": 7.879}, "sites": [["Y", "16c", 0.0447, 0.0447, 0.0447], ["C", "12a", 0.375, 0, 0.25]], "relaxed_in": "r²SCAN", "starting_structure": "a calculated one from the Alexandria database"}, "values": {"refractive_index_at_long_wavelengths": 3.53, "electronic_permittivity": 12.5, "refractive_index_at_589_nm": 4.27, "abbe_number": null, "onset_of_direct_absorption_at_1_per_μm_eV": 1.15, "onset_above_band_gap_eV": 0.01, "onset_of_direct_absorption_at_10_per_μm_eV": 1.89, "direct_absorption_at_589_nm_per_μm": 15, "efficiency_of_an_ideal_solar_cell_0.5_μm_thick_by_direct_absorption_percent": 33.0}, "ground_state": {"method": "r²SCAN", "program": "dft", "energy_above_hull_meV_per_atom": 52, "magnetic_order": "none"}, "notes_on_the_results": {"notes": ["Every transition is moved up by 0.34 eV, which makes the least direct gap 1.14 eV, as in HSE06. That is also its band gap.", "The transition across r²SCAN's least direct gap, at Γ, is allowed: its Kane energy 2|p|²/m is 3.1 eV, as a mean over polarisations. Several states lie at each end, and the Kane energy is summed over those at one end.", "Up to 8 eV, the mean ε₂, smoothed, has peaks of 17 at 2.7 eV and 11 at 5.1 eV.", "Light of 589 nm lies above the direct gap, so the index there is the real part of a complex one, which we haven't tested and which can change fast with the wavelength. The index rises by 0.5137 from 656 to 486 nm, for an Abbe number of 6.4, which doesn't count, since the crystal absorbs at or near those wavelengths.", "Sunlight (AM1.5G) offers 42.9 mA/cm² above the band gap of 1.14 eV, of which a film 500 nm thick on a mirror, with no reflection at its front, absorbs 42.3. With only the radiative loss of a perfect absorber with that gap, a film's efficiency would be 33.0%."]}, "run_times": {"this_property": ["HSE06 single point (14 atoms, 4×4×4 k-mesh): 18 s on 16 vCPUs (AMD EPYC).", "r²SCAN single point with independent-particle optics, 2 runs (14 atoms, 5×5×5 k-mesh): 12 s (1 k-point for the optics, 60 empty bands) and 61 s (90 empty bands) on 4 vCPUs (AMD EPYC).", "Together these used 9.7 vCPU-minutes."]}}